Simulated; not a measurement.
{"material": "ZrGe on InGaAs₂(110)", "family": "metallic compounds on III–V and II–VI semiconductors", "design": {"semiconductor": "InGaAs2", "face": "(110)", "contact": "ZrGe"}, "name": "ZrGe on InGaAs₂(110)", "semiconductor": "InGaAs2", "semiconductor_face": "(110)", "contact": "ZrGe", "contact_structure": "FeB type", "contact_space_group": "Pnma", "spin": "none, so any magnetic order is left out", "terminating_element": null, "segregated_element": null, "method": "Periodic cells of alternating semiconductor and contact, each with two interfaces and its own orientation of the contact, which takes the strain. The learned potential PET-MAD chose each cell's endings and arrangement. Our DFT code then relaxed all but the semiconductor's middle in r²SCAN (PAW, 480 eV). A barrier joins r²SCAN's Fermi level to the bulk's HSE06 band edges through the electrostatic potential in that middle, with spin–orbit coupling in the valence edge. It and the interface energy are means of the cell's two interfaces. The interface energy is against the bulk semiconductor and the strained contact, whose strain energy is the learned potential's, at the chemical potentials given, which are in the middle of any range that is left free, and against the pure element for any added atoms. That with no reservoir has each cell at the potentials that favour it least, of those that the two crystals allow with the difference between the two mixed elements held as given. A relaxation has settled once its forces are under 0.12 eV/Å and the next step promises under 0.03 eV, or once they are under 0.35 eV/Å and two steps have gained under 0.03 eV.", "check_against_measurements": {"summary": "This method failed its comparison with measurements on such contacts. Against 47 published barriers of cleanly laid contacts on III–V crystals, nearly all pure metals and two on an antimony-covered face, it was 0.30 eV off (root mean square), and 0.19 eV too low on average. The difference between two contacts on one crystal was 0.22 eV off, which is worse than the 0.17 eV of predicting none, though the difference between two semiconductors under one metal did beat that. These compounds, the ordered alloys and interface energies are unchecked. So these values are this method's, and aren't known to be a real contact's.", "properties": {}}, "notes": ["arsenic's chemical potential is against its layers as r²SCAN relaxed them, which lie much further apart than in grey arsenic", "every interface is clean and at 0 K; the search lets the outer 3 to 4 Å of each crystal mix, which for a reactive metal can take up most or all of the contact, as that may be only 11 Å thick", "the search is short and can miss the lowest arrangement, and the barriers have no image lowering or band bending", "the k-mesh is shifted to leave out the zone's centre, so states at a band's very edge aren't sampled; a negative barrier means that the Fermi level lies in the band, and its size is rough", "VASP supplied the band edges' small steps from the k-mesh to the true extrema, and the spin–orbit shift", "the two mixed elements' chemical potentials differ as the energies of formation of InAs and GaAs do, or as nearly as the contact allows", "InGaAs₂ is an ordered crystal, which stands for the alloy with equal parts"], "caution": "Some of these results are doubtful; see the notes after them.", "electron_barrier_eV": -0.1, "hole_barrier_eV": 0.62, "hse06_band_gap_eV": 0.52, "interface_energy_J_per_m2": 0.74, "interface_energy_with_no_reservoir_J_per_m2": 1.27, "values_are": "means over the cells", "cells_without_a_result": 0, "barrier_standard_error_eV": 0.1, "barrier_standard_error_is": "from the 0.14 eV by which such a contact's cells usually scatter", "chemical_potentials_against_the_elements_eV": {"In": -0.36, "Ga": -0.49, "As": -0.36, "Zr": -0.88, "Ge": -0.88}, "cells": [{"contact_face": "(101)", "contact_strains_percent": [0.9, -7.0], "area_angstrom2": 98.4, "formula": "As56Ga28Ge39In27Zr48", "electron_barrier_eV": -0.09, "hole_barrier_eV": 0.61, "interface_energy_J_per_m2": 0.62, "rough_electron_barriers_at_the_semiconductors_upper_and_lower_faces_from_the_field_in_its_middle_eV": [-0.18, 0.0], "k_mesh": [4, 2, 1], "largest_force_eV_per_angstrom": 0.115, "relaxation_settled": true, "thickest_mixed_layer_angstrom": 1.6, "contact_atoms": 87, "contact_atoms_over_3.6_angstrom_from_the_semiconductors": 61, "structure_from_the_learned_potential": {"lattice_angstrom": [[8.308, 0.0, 0.0], [0.0, 11.84, 0.0], [-1.329, -3.351, 45.059]], "species": ["Ge", "Ge", "Ge", "Ge", "Zr", "Zr", "Ge", "Zr", "Ge", "Zr", "Zr", "Zr", "Zr", "Zr", "Zr", "Zr", "Ge", "Ge", "As", "As", "Ge", "As", "Zr", "Zr", "As", "In", "Zr", "In", "In", "As", "As", "Ga", "As", "As", "Ga", "Ga", "Ga", "As", "In", "In", "As", "As", "In", "In", "As", "Ga", "Ga", "Ga", "Ga", "As", "As", "As", "As", "As", "In", "As", "In", "As", "In", "As", "In", "Ga", "As", "Ga", "As", "Ga", "As", "Ga", "As", "As", "In", "As", "In", "As", "In", "As", "In", "Ga", "As", "Ga", "As", "Ga", "As", "Ga", "As", "As", "In", "As", "In", "As", "In", "As", "In", "Ga", "As", "Ga", "As", "Ga", "As", "Ga", "As", "As", "As", "As", "As", "In", "In", "In", "In", "Ga", "Ga", "Ga", "Ga", "As", "As", "As", "As", "As", "In", "As", "As", "In", "In", "In", "As", "Ga", "Ga", "Ga", "As", "As", "As", "Ga", "Zr", "Zr", "As", "Zr", "Zr", "Zr", "Zr", "Zr", "Zr", "Zr", "Ge", "Zr", "Ge", "Ge", "Zr", "Ge", "Ge", "Ge", "Ge", "Ge", "Ge", "Zr", "Zr", "Zr", "Ge", "Ge", "Ge", "Zr", "Zr", "Zr", "Zr", "Zr", "Zr", "Ge", "Ge", "Ge", "Zr", "Zr", "Zr", "Ge", "Ge", "Ge", "Ge", "Ge", "Ge", "Zr", "Zr", "Zr", "Ge", "Ge", "Ge", "Zr", "Zr", "Zr", "Zr", "Zr", "Zr", "Ge", "Ge", "Ge", "Zr", "Zr", "Zr", "Ge", "Ge", "Ge"], "cartesian_positions_angstrom": [[1.124, 2.606, -18.26], [1.091, 6.595, -18.206], [1.198, 10.458, -18.085], [4.839, 4.548, -17.891], [6.633, 2.556, -17.772], [6.61, 6.589, -17.754], [4.81, 0.59, -17.592], [6.662, 10.5, -17.6], [4.809, 8.578, -17.565], [3.319, 6.467, -16.808], [3.302, 2.643, -16.739], [3.32, 10.529, -16.405], [0.565, 0.664, -16.383], [0.55, 4.587, -16.408], [0.58, 8.518, -16.185], [5.494, 4.604, -15.227], [7.386, 2.638, -15.05], [7.42, 6.49, -15.028], [2.861, 8.21, -14.916], [2.747, 4.616, -14.945], [7.501, 10.588, -14.832], [2.654, 0.884, -14.819], [5.492, 0.7, -14.757], [5.618, 8.505, -14.711], [4.277, 10.424, -13.394], [0.392, 4.312, -13.279], [0.344, 0.88, -13.224], [1.555, 9.707, -13.007], [4.282, 3.238, -12.851], [6.235, 7.448, -11.915], [6.363, 1.313, -11.736], [4.255, 5.947, -11.572], [2.397, 1.722, -11.616], [2.066, 7.388, -11.552], [4.25, 11.894, -11.37], [8.282, 6.075, -11.341], [0.047, 11.396, -11.009], [4.198, 4.666, -9.397], [6.118, 8.747, -9.561], [6.247, 2.992, -9.51], [4.136, 10.472, -9.358], [8.299, 4.627, -9.338], [2.112, 3.064, -9.367], [2.142, 8.755, -9.315], [8.274, 10.223, -9.001], [4.162, 11.841, -7.276], [4.206, 5.908, -7.247], [8.283, 5.926, -7.244], [8.286, 11.904, -7.188], [6.217, 1.415, -7.359], [6.224, 7.313, -7.325], [2.079, 1.393, -7.319], [2.107, 7.219, -7.222], [0.0, 10.478, -5.193], [6.231, 8.88, -5.193], [0.0, 4.557, -5.193], [6.231, 2.96, -5.193], [4.154, 10.478, -5.193], [2.077, 8.88, -5.193], [4.154, 4.557, -5.193], [2.077, 2.96, -5.193], [0.0, 0.0, -3.116], [6.231, 7.283, -3.116], [0.0, 5.92, -3.116], [6.231, 1.363, -3.116], [4.154, 0.0, -3.116], [2.077, 7.283, -3.116], [4.154, 5.92, -3.116], [2.077, 1.363, -3.116], [0.0, 10.478, -1.038], [6.231, 8.88, -1.038], [0.0, 4.557, -1.038], [6.231, 2.96, -1.038], [4.154, 10.478, -1.038], [2.077, 8.88, -1.038], [4.154, 4.557, -1.038], [2.077, 2.96, -1.038], [0.0, 0.0, 1.038], [6.231, 7.283, 1.038], [0.0, 5.92, 1.038], [6.231, 1.363, 1.038], [4.154, 0.0, 1.038], [2.077, 7.283, 1.038], [4.154, 5.92, 1.038], [2.077, 1.363, 1.038], [0.0, 10.478, 3.116], [6.231, 8.88, 3.116], [0.0, 4.557, 3.116], [6.231, 2.96, 3.116], [4.154, 10.478, 3.116], [2.077, 8.88, 3.116], [4.154, 4.557, 3.116], [2.077, 2.96, 3.116], [0.0, 0.0, 5.193], [6.231, 7.283, 5.193], [0.0, 5.92, 5.193], [6.231, 1.363, 5.193], [4.154, 0.0, 5.193], [2.077, 7.283, 5.193], [4.154, 5.92, 5.193], [2.077, 1.363, 5.193], [0.029, 4.528, 7.196], [4.155, 10.442, 7.23], [8.292, 10.466, 7.297], [4.13, 4.559, 7.323], [6.225, 2.99, 7.221], [2.07, 8.875, 7.285], [6.222, 8.846, 7.304], [2.09, 2.903, 7.321], [0.033, 5.956, 9.164], [4.196, 11.747, 9.294], [4.113, 5.956, 9.376], [-0.013, 11.816, 9.375], [6.207, 1.345, 9.266], [2.056, 7.329, 9.448], [2.117, 1.269, 9.428], [6.238, 7.239, 9.423], [0.016, 4.422, 11.028], [6.054, 3.175, 11.137], [4.259, 10.456, 11.381], [8.301, 10.533, 11.522], [2.108, 8.989, 11.526], [2.051, 2.786, 11.552], [6.316, 8.785, 11.56], [3.923, 4.717, 11.663], [5.891, 1.135, 12.848], [0.369, 5.475, 13.141], [7.167, 11.039, 13.698], [6.954, 7.179, 13.702], [7.13, 3.176, 13.928], [2.426, 1.226, 13.974], [2.827, 5.434, 14.014], [4.37, 3.105, 13.988], [4.288, 11.156, 14.061], [2.725, 9.009, 14.189], [1.078, 7.208, 15.229], [1.098, 3.236, 15.259], [1.126, 11.061, 15.28], [6.675, 9.078, 15.634], [6.603, 5.243, 15.615], [6.68, 1.177, 15.714], [3.355, 5.15, 16.725], [5.181, 11.069, 16.703], [3.334, 1.236, 16.743], [5.199, 3.188, 16.718], [5.159, 7.163, 16.783], [3.348, 9.131, 16.828], [0.531, 5.192, 17.104], [0.57, 1.24, 17.165], [0.534, 9.111, 17.191], [1.972, 7.129, 18.074], [1.956, 3.214, 18.083], [1.953, 11.099, 18.11], [7.464, 11.1, 18.493], [7.464, 3.22, 18.486], [7.481, 7.126, 18.521], [5.595, 1.224, 18.504], [5.597, 5.186, 18.517], [5.632, 9.107, 18.534], [4.132, 7.151, 19.667], [4.133, 11.079, 19.645], [4.128, 3.209, 19.636], [1.454, 9.109, 20.01], [1.443, 1.238, 19.998], [1.452, 5.178, 19.995], [8.301, 7.142, 21.172], [8.281, 11.093, 21.141], [8.274, 3.208, 21.138], [6.427, 9.108, 21.176], [6.409, 1.231, 21.15], [6.421, 5.186, 21.164], [3.621, 9.115, 21.58], [3.618, 1.224, 21.546], [3.621, 5.176, 21.572], [5.048, 7.148, 22.507], [5.03, 11.079, 22.473], [5.031, 3.211, 22.474], [2.252, 7.142, 22.934], [2.231, 11.098, 22.884], [2.233, 3.197, 22.872], [0.387, 9.112, 22.919], [0.353, 1.232, 22.88], [0.39, 5.171, 22.912], [7.229, 7.133, 24.063], [7.201, 11.079, 24.026], [7.199, 3.226, 24.041], [4.518, 9.111, 24.416], [4.512, 1.218, 24.361], [4.534, 5.191, 24.41], [3.091, 7.141, 25.633], [3.028, 11.076, 25.53], [3.057, 3.216, 25.5], [1.199, 9.08, 25.578], [1.167, 1.249, 25.508], [1.211, 5.189, 25.572], [6.691, 9.072, 25.957], [6.658, 1.231, 25.93], [6.685, 5.214, 26.004]]}, "structure_relaxed_in_r2scan": {"lattice_angstrom": [[8.308, 0.0, 0.0], [0.0, 11.84, 0.0], [-1.335, -3.335, 45.094]], "species": ["Ge", "Ge", "Ge", "Ge", "Zr", "Zr", "Ge", "Zr", "Ge", "Zr", "Zr", "Zr", "Zr", "Zr", "Zr", "Zr", "Ge", "Ge", "As", "As", "Ge", "As", "Zr", "Zr", "As", "In", "Zr", "In", "In", "As", "As", "Ga", "As", "As", "Ga", "Ga", "Ga", "As", "In", "In", "As", "As", "In", "In", "As", "Ga", "Ga", "Ga", "Ga", "As", "As", "As", "As", "As", "In", "As", "In", "As", "In", "As", "In", "Ga", "As", "Ga", "As", "Ga", "As", "Ga", "As", "As", "In", "As", "In", "As", "In", "As", "In", "Ga", "As", "Ga", "As", "Ga", "As", "Ga", "As", "As", "In", "As", "In", "As", "In", "As", "In", "Ga", "As", "Ga", "As", "Ga", "As", "Ga", "As", "As", "As", "As", "As", "In", "In", "In", "In", "Ga", "Ga", "Ga", "Ga", "As", "As", "As", "As", "As", "In", "As", "As", "In", "In", "In", "As", "Ga", "Ga", "Ga", "As", "As", "As", "Ga", "Zr", "Zr", "As", "Zr", "Zr", "Zr", "Zr", "Zr", "Zr", "Zr", "Ge", "Zr", "Ge", "Ge", "Zr", "Ge", "Ge", "Ge", "Ge", "Ge", "Ge", "Zr", "Zr", "Zr", "Ge", "Ge", "Ge", "Zr", "Zr", "Zr", "Zr", "Zr", "Zr", "Ge", "Ge", "Ge", "Zr", "Zr", "Zr", "Ge", "Ge", "Ge", "Ge", "Ge", "Ge", "Zr", "Zr", "Zr", "Ge", "Ge", "Ge", "Zr", "Zr", "Zr", "Zr", "Zr", "Zr", "Ge", "Ge", "Ge", "Zr", "Zr", "Zr", "Ge", "Ge", "Ge"], "cartesian_positions_angstrom": [[1.178, 2.61, -18.235], [1.132, 6.562, -18.215], [1.238, 10.448, -18.141], [4.816, 4.537, -17.878], [6.655, 2.589, -17.768], [6.624, 6.549, -17.776], [4.816, 0.595, -17.687], [6.687, 10.488, -17.655], [4.832, 8.552, -17.647], [3.334, 6.472, -16.783], [3.326, 2.625, -16.662], [3.347, 10.502, -16.445], [0.601, 0.63, -16.396], [0.586, 4.585, -16.396], [0.612, 8.51, -16.224], [5.497, 4.619, -15.206], [7.365, 2.604, -15.056], [7.392, 6.522, -15.037], [2.866, 8.226, -14.9], [2.733, 4.629, -14.882], [7.561, 10.578, -14.88], [2.67, 0.782, -14.776], [5.509, 0.623, -14.894], [5.63, 8.578, -14.731], [4.24, 10.419, -13.385], [0.25, 4.407, -13.334], [0.367, 0.912, -13.283], [1.486, 9.718, -12.992], [4.284, 3.257, -12.81], [6.201, 7.496, -11.874], [6.296, 1.329, -11.785], [4.255, 5.932, -11.591], [2.392, 1.709, -11.597], [2.043, 7.389, -11.562], [4.229, 11.88, -11.33], [8.241, 6.095, -11.338], [0.035, 11.476, -11.023], [4.203, 4.649, -9.383], [6.116, 8.774, -9.552], [6.252, 2.964, -9.529], [4.118, 10.466, -9.31], [8.285, 4.626, -9.334], [2.102, 3.073, -9.373], [2.121, 8.75, -9.328], [8.27, 10.254, -9.019], [4.146, 11.852, -7.267], [4.208, 5.906, -7.252], [8.277, 5.927, -7.246], [8.283, 11.901, -7.196], [6.21, 1.413, -7.356], [6.225, 7.321, -7.319], [2.069, 1.403, -7.312], [2.102, 7.22, -7.223], [0.0, 10.478, -5.193], [6.231, 8.88, -5.193], [0.0, 4.557, -5.193], [6.231, 2.96, -5.193], [4.154, 10.478, -5.193], [2.077, 8.88, -5.193], [4.154, 4.557, -5.193], [2.077, 2.96, -5.193], [0.0, 0.0, -3.116], [6.231, 7.283, -3.116], [0.0, 5.92, -3.116], [6.231, 1.363, -3.116], [4.154, 0.0, -3.116], [2.077, 7.283, -3.116], [4.154, 5.92, -3.116], [2.077, 1.363, -3.116], [0.0, 10.478, -1.038], [6.231, 8.88, -1.038], [0.0, 4.557, -1.038], [6.231, 2.96, -1.038], [4.154, 10.478, -1.038], [2.077, 8.88, -1.038], [4.154, 4.557, -1.038], [2.077, 2.96, -1.038], [0.0, 0.0, 1.038], [6.231, 7.283, 1.038], [0.0, 5.92, 1.038], [6.231, 1.363, 1.038], [4.154, 0.0, 1.038], [2.077, 7.283, 1.038], [4.154, 5.92, 1.038], [2.077, 1.363, 1.038], [0.0, 10.478, 3.116], [6.231, 8.88, 3.116], [0.0, 4.557, 3.116], [6.231, 2.96, 3.116], [4.154, 10.478, 3.116], [2.077, 8.88, 3.116], [4.154, 4.557, 3.116], [2.077, 2.96, 3.116], [0.0, 0.0, 5.193], [6.231, 7.283, 5.193], [0.0, 5.92, 5.193], [6.231, 1.363, 5.193], [4.154, 0.0, 5.193], [2.077, 7.283, 5.193], [4.154, 5.92, 5.193], [2.077, 1.363, 5.193], [0.041, 4.52, 7.183], [4.158, 10.452, 7.227], [8.295, 10.47, 7.287], [4.124, 4.549, 7.291], [6.23, 2.999, 7.216], [2.074, 8.878, 7.293], [6.222, 8.851, 7.302], [2.093, 2.887, 7.341], [0.046, 5.942, 9.163], [4.214, 11.76, 9.306], [4.1, 5.929, 9.356], [-0.012, 11.82, 9.384], [6.223, 1.362, 9.249], [2.06, 7.328, 9.43], [2.122, 1.267, 9.45], [6.231, 7.205, 9.365], [0.023, 4.43, 11.035], [6.038, 3.172, 11.14], [4.28, 10.445, 11.36], [8.277, 10.508, 11.493], [2.116, 9.009, 11.516], [2.057, 2.827, 11.58], [6.32, 8.752, 11.491], [3.941, 4.723, 11.626], [5.948, 1.131, 12.875], [0.378, 5.494, 13.167], [7.21, 11.01, 13.704], [6.963, 7.228, 13.659], [7.139, 3.188, 13.897], [2.452, 1.194, 14.009], [2.854, 5.465, 14.087], [4.391, 3.109, 13.979], [4.312, 11.121, 14.053], [2.758, 8.992, 14.197], [1.046, 7.218, 15.267], [1.083, 3.253, 15.262], [1.145, 11.044, 15.328], [6.656, 9.066, 15.642], [6.592, 5.243, 15.569], [6.673, 1.206, 15.669], [3.319, 5.138, 16.778], [5.183, 11.09, 16.714], [3.323, 1.231, 16.736], [5.175, 3.198, 16.696], [5.126, 7.141, 16.768], [3.335, 9.143, 16.857], [0.484, 5.183, 17.125], [0.532, 1.248, 17.148], [0.507, 9.133, 17.21], [1.958, 7.142, 18.078], [1.957, 3.189, 18.094], [1.971, 11.111, 18.135], [7.456, 11.112, 18.509], [7.437, 3.206, 18.498], [7.46, 7.145, 18.52], [5.575, 1.226, 18.493], [5.59, 5.199, 18.512], [5.613, 9.116, 18.543], [4.123, 7.154, 19.7], [4.131, 11.088, 19.693], [4.122, 3.213, 19.666], [1.445, 9.11, 20.012], [1.428, 1.239, 19.986], [1.433, 5.179, 19.97], [8.297, 7.142, 21.181], [8.282, 11.094, 21.164], [8.273, 3.212, 21.154], [6.429, 9.115, 21.184], [6.411, 1.232, 21.139], [6.42, 5.186, 21.172], [3.602, 9.116, 21.59], [3.588, 1.235, 21.557], [3.594, 5.177, 21.571], [5.067, 7.148, 22.523], [5.052, 11.091, 22.491], [5.051, 3.209, 22.484], [2.243, 7.141, 22.936], [2.231, 11.097, 22.901], [2.228, 3.208, 22.894], [0.38, 9.111, 22.926], [0.353, 1.234, 22.884], [0.375, 5.181, 22.919], [7.226, 7.142, 24.124], [7.21, 11.084, 24.068], [7.206, 3.222, 24.07], [4.526, 9.115, 24.405], [4.518, 1.221, 24.36], [4.535, 5.179, 24.398], [3.086, 7.14, 25.632], [3.053, 11.084, 25.563], [3.068, 3.206, 25.536], [1.207, 9.111, 25.582], [1.186, 1.242, 25.514], [1.22, 5.163, 25.569], [6.667, 9.112, 25.978], [6.66, 1.238, 25.934], [6.67, 5.188, 26.012]]}}, {"contact_face": "(010)", "contact_strains_percent": [1.8, -5.7], "area_angstrom2": 73.8, "formula": "As41Ga18Ge31In18Zr33", "electron_barrier_eV": -0.11, "hole_barrier_eV": 0.63, "interface_energy_J_per_m2": 0.86, "rough_electron_barriers_at_the_semiconductors_upper_and_lower_faces_from_the_field_in_its_middle_eV": [-0.29, 0.06], "k_mesh": [4, 4, 1], "largest_force_eV_per_angstrom": 0.07, "relaxation_settled": true, "thickest_mixed_layer_angstrom": 0.3, "contact_atoms": 64, "contact_atoms_over_3.6_angstrom_from_the_semiconductors": 44, "structure_from_the_learned_potential": {"lattice_angstrom": [[4.154, 5.92, 0.0], [-8.308, 5.92, 0.0], [-5.544, 1.092, 42.544]], "species": ["Zr", "Zr", "Ge", "Ge", "Zr", "Ge", "Ge", "Zr", "Zr", "Zr", "As", "Ge", "Ge", "Zr", "Ge", "Zr", "As", "As", "As", "As", "As", "As", "In", "In", "In", "Ga", "Ga", "Ga", "As", "As", "As", "As", "In", "As", "In", "As", "In", "Ga", "As", "Ga", "As", "Ga", "As", "As", "In", "As", "In", "As", "In", "Ga", "As", "Ga", "As", "Ga", "As", "As", "In", "As", "In", "As", "In", "Ga", "As", "Ga", "As", "Ga", "As", "As", "As", "As", "In", "In", "In", "Ga", "Ga", "Ga", "As", "As", "As", "As", "As", "In", "In", "As", "In", "Ga", "As", "Ga", "Ga", "As", "As", "Zr", "As", "Ge", "Ge", "Zr", "Zr", "Zr", "Zr", "Ge", "Ge", "Zr", "Ge", "Zr", "Ge", "Zr", "Ge", "Ge", "Zr", "Ge", "Ge", "Ge", "Ge", "Zr", "Zr", "Zr", "Zr", "Zr", "Zr", "Zr", "Zr", "Ge", "Ge", "Ge", "Ge", "Ge", "Ge", "Ge", "Ge", "Zr", "Zr", "Zr", "Zr", "Zr", "Zr", "Zr", "Zr", "Ge", "Ge", "Ge", "Ge"], "cartesian_positions_angstrom": [[-1.466, 4.206, -14.651], [-4.538, 10.849, -14.672], [2.327, 7.139, -14.522], [-1.782, 10.173, -14.488], [-5.686, 7.18, -14.484], [-3.081, 6.493, -14.45], [1.132, 3.715, -14.457], [-0.424, 7.844, -14.403], [-3.12, 8.502, -12.646], [0.141, 1.91, -12.638], [-2.455, 2.787, -12.534], [-7.047, 5.353, -12.436], [-5.616, 9.615, -12.444], [-4.273, 4.829, -12.298], [-1.732, 5.831, -12.322], [1.037, 5.829, -12.29], [-5.492, 7.345, -11.467], [-0.771, 7.904, -11.433], [3.108, 6.498, -10.63], [0.026, 4.656, -9.641], [-4.034, 4.598, -9.453], [-4.284, 10.576, -9.243], [-1.954, 2.926, -9.315], [-2.044, 9.065, -9.297], [1.967, 2.98, -9.222], [0.003, 5.87, -7.371], [-4.106, 5.885, -7.323], [-4.178, 11.872, -7.164], [-2.07, 7.299, -7.336], [-6.215, 7.222, -7.255], [2.062, 7.275, -7.221], [-4.154, 4.557, -5.193], [-2.077, 8.88, -5.193], [-4.154, 10.478, -5.193], [-6.231, 8.88, -5.193], [0.0, 4.557, -5.193], [-2.077, 2.96, -5.193], [-4.154, 5.92, -3.116], [-2.077, 7.283, -3.116], [-8.308, 5.92, -3.116], [-6.231, 7.283, -3.116], [0.0, 5.92, -3.116], [2.077, 7.283, -3.116], [-4.154, 4.557, -1.038], [-2.077, 8.88, -1.038], [-4.154, 10.478, -1.038], [-6.231, 8.88, -1.038], [0.0, 4.557, -1.038], [-2.077, 2.96, -1.038], [-4.154, 5.92, 1.038], [-2.077, 7.283, 1.038], [-8.308, 5.92, 1.038], [-6.231, 7.283, 1.038], [0.0, 5.92, 1.038], [2.077, 7.283, 1.038], [-4.154, 4.557, 3.116], [-2.077, 8.88, 3.116], [-4.154, 10.478, 3.116], [-6.231, 8.88, 3.116], [0.0, 4.557, 3.116], [-2.077, 2.96, 3.116], [-4.154, 5.92, 5.193], [-2.077, 7.283, 5.193], [-8.308, 5.92, 5.193], [-6.231, 7.283, 5.193], [0.0, 5.92, 5.193], [2.077, 7.283, 5.193], [-4.15, 4.545, 7.206], [-4.16, 10.438, 7.269], [-0.006, 4.545, 7.309], [-2.064, 8.865, 7.272], [-2.079, 2.944, 7.269], [-6.252, 8.856, 7.299], [-4.168, 5.972, 9.177], [-4.176, 11.767, 9.344], [0.002, 5.917, 9.37], [2.09, 7.252, 9.367], [-2.059, 7.294, 9.402], [-6.284, 7.263, 9.414], [-4.1, 4.636, 11.177], [-4.223, 10.409, 11.438], [-2.087, 2.966, 11.397], [-2.046, 9.019, 11.399], [0.06, 4.565, 11.608], [-6.225, 8.698, 11.628], [-3.958, 6.177, 13.079], [2.266, 7.239, 13.527], [0.007, 6.297, 13.6], [-4.291, 11.376, 13.724], [-2.055, 7.665, 13.704], [-6.08, 7.162, 13.903], [-0.374, 3.516, 14.246], [-2.972, 4.259, 14.346], [1.013, 5.28, 15.899], [-3.158, 8.418, 16.045], [-5.883, 8.896, 16.092], [-2.854, 11.213, 16.11], [-1.751, 6.013, 16.134], [1.298, 8.186, 16.151], [-0.214, 1.656, 16.173], [-4.395, 4.754, 16.243], [-0.203, 3.754, 18.084], [0.067, 6.658, 18.092], [2.805, 5.995, 18.095], [-6.93, 7.273, 18.089], [-4.313, 6.764, 18.124], [-4.092, 9.668, 18.116], [-2.796, 4.283, 18.126], [-1.338, 8.934, 18.138], [-3.161, 8.272, 20.123], [0.984, 5.29, 20.089], [-4.439, 4.743, 20.081], [-0.292, 1.77, 20.079], [1.264, 8.24, 20.106], [-2.877, 11.226, 20.085], [-1.771, 5.999, 20.094], [-5.93, 8.948, 20.106], [-4.38, 6.709, 22.082], [-0.229, 3.741, 22.073], [-1.329, 8.98, 22.075], [2.81, 6.018, 22.076], [-2.817, 4.318, 22.06], [-6.978, 7.261, 22.072], [0.047, 6.7, 22.08], [-4.09, 9.683, 22.079], [-3.161, 8.266, 24.06], [0.98, 5.286, 24.065], [-4.45, 4.725, 24.055], [-0.288, 1.78, 24.062], [1.278, 8.259, 24.025], [-2.888, 11.224, 24.083], [-1.78, 5.986, 24.056], [-5.928, 8.954, 24.03], [-4.397, 6.695, 26.012], [-0.228, 3.749, 26.065], [-1.353, 8.987, 26.053], [2.824, 6.024, 26.024], [-2.838, 4.276, 26.016], [-6.965, 7.333, 26.042], [0.084, 6.738, 26.0], [-4.158, 9.644, 26.05]]}, "structure_relaxed_in_r2scan": {"lattice_angstrom": [[4.154, 5.92, 0.0], [-8.308, 5.92, 0.0], [-5.554, 1.118, 42.615]], "species": ["Zr", "Zr", "Ge", "Ge", "Zr", "Ge", "Ge", "Zr", "Zr", "Zr", "As", "Ge", "Ge", "Zr", "Ge", "Zr", "As", "As", "As", "As", "As", "As", "In", "In", "In", "Ga", "Ga", "Ga", "As", "As", "As", "As", "In", "As", "In", "As", "In", "Ga", "As", "Ga", "As", "Ga", "As", "As", "In", "As", "In", "As", "In", "Ga", "As", "Ga", "As", "Ga", "As", "As", "In", "As", "In", "As", "In", "Ga", "As", "Ga", "As", "Ga", "As", "As", "As", "As", "In", "In", "In", "Ga", "Ga", "Ga", "As", "As", "As", "As", "As", "In", "In", "As", "In", "Ga", "As", "Ga", "Ga", "As", "As", "Zr", "As", "Ge", "Ge", "Zr", "Zr", "Zr", "Zr", "Ge", "Ge", "Zr", "Ge", "Zr", "Ge", "Zr", "Ge", "Ge", "Zr", "Ge", "Ge", "Ge", "Ge", "Zr", "Zr", "Zr", "Zr", "Zr", "Zr", "Zr", "Zr", "Ge", "Ge", "Ge", "Ge", "Ge", "Ge", "Ge", "Ge", "Zr", "Zr", "Zr", "Zr", "Zr", "Zr", "Zr", "Zr", "Ge", "Ge", "Ge", "Ge"], "cartesian_positions_angstrom": [[-1.481, 4.177, -14.648], [-4.529, 10.761, -14.62], [2.383, 7.088, -14.581], [-1.731, 10.14, -14.531], [-5.659, 7.173, -14.485], [-3.07, 6.53, -14.514], [1.114, 3.681, -14.55], [-0.377, 7.826, -14.481], [-3.046, 8.508, -12.627], [0.098, 1.915, -12.614], [-2.49, 2.744, -12.589], [-6.961, 5.386, -12.513], [-5.707, 9.411, -12.533], [-4.235, 4.872, -12.318], [-1.664, 5.942, -12.451], [1.093, 5.737, -12.376], [-5.225, 7.344, -11.289], [-0.67, 7.981, -11.406], [3.077, 6.48, -10.634], [0.049, 4.643, -9.632], [-4.083, 4.546, -9.444], [-4.306, 10.621, -9.199], [-1.946, 2.936, -9.316], [-2.164, 9.006, -9.361], [1.994, 2.978, -9.18], [-0.014, 5.875, -7.393], [-4.117, 5.86, -7.336], [-4.209, 11.908, -7.146], [-2.099, 7.295, -7.318], [-6.22, 7.212, -7.218], [2.03, 7.296, -7.213], [-4.154, 4.557, -5.193], [-2.077, 8.88, -5.193], [-4.154, 10.478, -5.193], [-6.231, 8.88, -5.193], [0.0, 4.557, -5.193], [-2.077, 2.96, -5.193], [-4.154, 5.92, -3.116], [-2.077, 7.283, -3.116], [-8.308, 5.92, -3.116], [-6.231, 7.283, -3.116], [0.0, 5.92, -3.116], [2.077, 7.283, -3.116], [-4.154, 4.557, -1.038], [-2.077, 8.88, -1.038], [-4.154, 10.478, -1.038], [-6.231, 8.88, -1.038], [0.0, 4.557, -1.038], [-2.077, 2.96, -1.038], [-4.154, 5.92, 1.038], [-2.077, 7.283, 1.038], [-8.308, 5.92, 1.038], [-6.231, 7.283, 1.038], [0.0, 5.92, 1.038], [2.077, 7.283, 1.038], [-4.154, 4.557, 3.116], [-2.077, 8.88, 3.116], [-4.154, 10.478, 3.116], [-6.231, 8.88, 3.116], [0.0, 4.557, 3.116], [-2.077, 2.96, 3.116], [-4.154, 5.92, 5.193], [-2.077, 7.283, 5.193], [-8.308, 5.92, 5.193], [-6.231, 7.283, 5.193], [0.0, 5.92, 5.193], [2.077, 7.283, 5.193], [-4.139, 4.545, 7.199], [-4.152, 10.442, 7.256], [-0.004, 4.55, 7.287], [-2.056, 8.859, 7.284], [-2.071, 2.939, 7.275], [-6.249, 8.859, 7.298], [-4.147, 5.976, 9.171], [-4.171, 11.758, 9.342], [0.012, 5.891, 9.378], [2.09, 7.24, 9.346], [-2.039, 7.298, 9.403], [-6.268, 7.247, 9.379], [-4.083, 4.658, 11.176], [-4.225, 10.428, 11.428], [-2.084, 2.961, 11.38], [-2.033, 9.053, 11.389], [0.057, 4.515, 11.544], [-6.214, 8.684, 11.594], [-3.938, 6.213, 13.094], [2.169, 7.235, 13.476], [-0.062, 6.208, 13.609], [-4.358, 11.41, 13.737], [-2.044, 7.697, 13.676], [-6.09, 7.19, 13.886], [-0.325, 3.47, 14.274], [-2.96, 4.28, 14.358], [1.053, 5.269, 15.96], [-3.146, 8.416, 16.037], [-5.891, 8.872, 16.112], [-2.89, 11.213, 16.096], [-1.736, 5.991, 16.118], [1.3, 8.194, 16.159], [-0.232, 1.661, 16.221], [-4.428, 4.736, 16.23], [-0.195, 3.765, 18.089], [0.047, 6.678, 18.083], [2.803, 6.007, 18.132], [-6.912, 7.249, 18.12], [-4.286, 6.774, 18.101], [-4.101, 9.674, 18.119], [-2.802, 4.273, 18.136], [-1.346, 8.966, 18.151], [-3.149, 8.28, 20.129], [1.0, 5.297, 20.11], [-4.46, 4.776, 20.091], [-0.308, 1.8, 20.104], [1.226, 8.24, 20.109], [-2.915, 11.219, 20.101], [-1.772, 5.984, 20.089], [-5.924, 8.931, 20.118], [-4.348, 6.728, 22.09], [-0.201, 3.758, 22.086], [-1.336, 9.024, 22.089], [2.802, 6.062, 22.093], [-2.807, 4.302, 22.076], [-6.963, 7.264, 22.094], [0.015, 6.708, 22.098], [-4.124, 9.693, 22.098], [-3.141, 8.267, 24.08], [0.999, 5.299, 24.096], [-4.466, 4.759, 24.064], [-0.314, 1.812, 24.084], [1.233, 8.26, 24.057], [-2.924, 11.225, 24.088], [-1.781, 5.96, 24.073], [-5.926, 8.938, 24.073], [-4.365, 6.71, 26.037], [-0.209, 3.763, 26.09], [-1.346, 9.015, 26.07], [2.82, 6.057, 26.056], [-2.821, 4.272, 26.056], [-6.961, 7.312, 26.07], [0.052, 6.731, 26.072], [-4.148, 9.665, 26.07]]}}], "notes_on_the_results": {"notes": ["in cell 2 the two interfaces together are rich in the semiconductor's anions, as the search could choose among a face's endings and add atoms; a real contact with fewer to draw on could have another barrier", "at electron barriers under 0.17 eV the Fermi level is inside r²SCAN's own conduction band, whose electrons may hold the barrier up", "in 1 of its 2 cells the two crystals have mixed, so the interface isn't abrupt: the barrier there is that of the mixed layer found, and not of the contact's own crystal and face, and the interface energy includes the heat of that reaction, as far as this thin cell and short search let it go", "the search could add or remove atoms at the chemical potentials given, as if from a reservoir, and the interface energy includes what that gained; had the two crystals been their only source, with pure elements left over or the alloy's proportions shifted, the same cells would give 1.27 J/m², or less if those elements reacted in turn", "the calculated gap is 0.2 to 0.4 eV narrower than the measured one"]}, "run_times": ["structure search with the learned potential PET-MAD, 2 runs (141 to 198 atoms): 513 to 605 s each on 16 vCPUs (AMD EPYC).", "r²SCAN relaxation in our DFT code (198 atoms): 174 s on 60 vCPUs (AMD EPYC).", "r²SCAN single point in our DFT code (198 atoms): 401 s on 60 vCPUs (AMD EPYC).", "r²SCAN relaxation in our DFT code (141 atoms): 636 s on 16 vCPUs (Intel Xeon).", "r²SCAN single point in our DFT code (141 atoms): 139 s on 60 vCPUs (AMD EPYC)."]}